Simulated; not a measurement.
{"formula": "CaCu2ZnSi", "space_group": "Imm2", "property": "orbital make-up of the electronic states", "method": {"name": "r²SCAN, with Löwdin's projections of the states", "program": "our DFT code", "known_error": "In our tests on 61 crystals, our DFT code and VASP agreed within 0.05 eV on a centre and 1 point on a share nine times in ten, but another choice of orbitals often changes a share by 10 to 60% of itself, and typically moves a centre by 0.1 eV, or by 0.3 for an early metal's d and 0.7 for a metal's p."}, "notes": ["Our DFT code projects the states on free atoms' orbitals, made orthogonal by Löwdin's method, and our own script averages over energy, so counts and shares are approximate.", "A shell's centre is the mean energy of the middle 80% of its filled states, over all its element's atoms, and its marks are the means around their 10% and 90% points. Its count includes its share of the bonds, so a formally empty shell has one too.", "In our tests against measurement (in arXiv:1505.05245 and arXiv:2007.11150), r²SCAN put the d states of Zn and Cd 1.6 to 3.2 eV too high.", "Energies are from the Fermi level, and states are counted down to −12 eV, or −17 for Zn 3d and Si 3p. A shell may have gaps between its marks, so its centre is a mean and needn't be a level. Weight in a distant band can pull a mark far out, and the centre too.", "Densities of states are of both spins, and are converged to about 5%, except beside narrow peaks and in dips. Those at the Fermi level are averaged over about 0.1 eV, so beside a steep edge they take in its tail.", "The rest of the states lies in shells that aren't named, such as most elements' outer s, or in no orbital, as between the atoms. Most metals' empty p shells aren't projected on, so their neighbours' counts and shares take in part of that weight.", "The empty d shell of Ca is projected on for the shares, and not for the counts.", "The d shell of Ca is wide enough to take in part of the neighbours' states, so its weight at the Fermi level can be too high."], "structure": {"cell": {"a": 4.123, "b": 4.133, "c": 9.839}, "sites": [["Ca", "2a", 0, 0, 0], ["Cu", "2a", 0, 0, 0.388], ["Cu", "2b", 0, 0.5, 0.2407], ["Zn", "2b", 0, 0.5, 0.7518], ["Si", "2a", 0, 0, 0.6218]], "relaxed_in": "r²SCAN", "starting_structure": "a calculated one from the Alexandria database"}, "values": {"filled_shells": {"Cu 3d": {"electrons_per_atom": 9.8, "centre_eV": -3.2, "lower_mark_eV": -4.0, "upper_mark_eV": -2.2}, "Zn 3d": {"electrons_per_atom": 10.0, "centre_eV": -7.51, "lower_mark_eV": -7.6, "upper_mark_eV": -7.2}, "Si 3p": {"electrons_per_atom": 3.9, "centre_eV": -2.92, "lower_mark_eV": -5.9, "upper_mark_eV": -0.5}}, "states_at_the_fermi_level_per_eV_per_atom": 0.37, "mean_states_per_eV_per_atom_in_ranges_from_the_fermi_level": {"−1.5 to 0 eV": 0.44, "−0.3 to 0 eV": 0.37, "0 to 0.3 eV": 0.36, "0 to 1.5 eV": 0.32}, "shares_at_the_fermi_level_percent": {"Si 3p": 29, "Ca 3d": 24, "Cu 3d": 12, "Zn 3d": 1, "the rest": 35}, "states_at_the_fermi_level_per_eV_per_atom_of_its_element": {"Ca 3d": 0.45, "Cu 3d": 0.11, "Zn 3d": 0.013, "Si 3p": 0.54}}, "ground_state": {"method": "r²SCAN", "program": "our DFT code", "energy_above_hull_meV_per_atom": 71, "magnetic_order": "none"}, "notes_on_the_results": {"notes": ["Within 1.5 eV of the Fermi level the density of states, per eV and atom and averaged over about 0.1 eV, is highest (0.54) at −1.15 eV. Within 1.5 eV of the Fermi level it is lowest (0.30) at the upper end of that range."]}, "run_times": {"this_property": ["Our DFT code, r²SCAN single point with density of states, 2 runs (5 atoms, 9×9×9 k-mesh, 17×17×17 k-mesh for the density of states): 21 to 24 s each on 16 vCPUs (AMD EPYC).", "Of these, the runs added for the analysis of the shells (methods run: r²SCAN) used 6.4 vCPU-minutes.", "Of these, the runs added for the analysis of the Fermi level (methods run: r²SCAN) used 5.6 vCPU-minutes.", "A calculation may also rest on runs that weren't added for it."]}}